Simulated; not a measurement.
{"formula": "AgCuO2", "space_group": "C2", "property": "magnetic ground state among collinear orders", "method": {"name": "r²SCAN+U (U = 3 eV on Cu)", "program": "dft", "known_error": "It can choose the wrong order, or give one to a crystal that really has none, and on three antiferromagnets of divalent Cu in our tests, r²SCAN with a U made the strongest coupling 1.3 to 1.9 times the measured one. Its competing phases and elements may have used any of our builds. Put on one zero, their energies agreed within 0.13 meV per atom in nine of ten, but about one magnetic run in fifty ended in another state."}, "notes": ["The moments are spins alone, and a site's is that within a sphere whose radius is about 0.4 of its atom's shortest bond.", "A label such as O1 counts that element's sites, in the structure's order.", "Where Cu is beyond divalent, the gap and the moments can be false: r²SCAN with a U gave both to LaCuO₃, whose films are paramagnetic metals (Wang et al., arXiv:2504.07369, 2025)."], "caution": "Some of these results are doubtful; see the notes after them.", "values": {"magnetic_order": "antiferromagnetic", "kind_of_order_is_decided_in_this_method": true, "net_moment_μB_per_formula_unit": 0.0, "site_moments_μB": {"Ag": [0.34, -0.34], "Cu": [0.6, -0.6], "O1": [0.08, -0.08], "O3": [0.22, -0.22]}, "list_of_orders": [{"order": "the ground state's order (spins opposed in half of the bridged Ag–Cu pairs at 3.08 Å, 1/4 of the Ag–Ag pairs at 3.43 Å and 3/4 of the Ag–Cu pairs at 3.43 Å)", "energy_meV_per_magnetic_atom": -23}, {"order": "spins opposed in half of the bridged Ag–Cu pairs at 3.08 Å, 1/4 of the Ag–Ag pairs at 3.43 Å and 1/4 of the Ag–Cu pairs at 3.43 Å", "energy_meV_per_magnetic_atom": -14.6}, {"order": "spins opposed in all of the bridged Ag–Cu pairs at 3.08 Å, all of the Ag–Ag pairs at 3.43 Å and none of the Ag–Cu pairs at 3.43 Å", "energy_meV_per_magnetic_atom": -10.1}, {"order": "Ag opposed to Cu (spins opposed in all of the bridged Ag–Cu pairs at 3.08 Å, none of the Ag–Ag pairs at 3.43 Å and all of the Ag–Cu pairs at 3.43 Å)", "energy_meV_per_magnetic_atom": 0}]}, "structure": {"cell": {"a": 11.334, "b": 4.498, "c": 4.176, "beta": 109.89}, "sites": [["Ag", "4c", 0.1256, 0, 0.375], ["Cu", "4c", 0.1246, 0.5049, 0.8723], ["O", "2a", 0, 0.2822, 0], ["O", "2b", 0, 0.7074, 0.5], ["O", "4c", 0.2497, 0.2611, 0.2052]], "relaxed_in": "r²SCAN+U (U = 3 eV on Cu)", "starting_structure": "a calculated one from the Alexandria database"}, "ground_state": {"method": "r²SCAN+U", "program": "dft", "energy_above_hull_meV_per_atom": 36}, "notes_on_the_results": {"notes": ["By their coarse meshes of k-points, the list's energies can be several meV off.", "The crystal's relaxation began in space group I4_122 with 8 atoms in the primitive cell, and didn't keep that symmetry.", "Another structure of this formula, one from the Materials Project in space group P2/m, lies 18 meV per atom below the crystal.", "Spins are opposed in half of the Ag–Cu pairs at 3.05 Å and in half at 3.09 Å.", "This is the lowest state found from 15 collinear starts. The list's distances and energies, per Ag or Cu atom, are from rougher runs with fewer k-points, on the structure relaxed from parallel spins. With the two compared states relaxed and with the full k-points, this state lies 27 meV per Ag or Cu atom below the state that parallel spins led to. Some spins of a parallel start turned over by themselves, so there is no relaxed parallel state to compare with. The list leaves out further states, from −7.5 up. In the list, the states at −14.6, −10.1 and 0 are metals.", "The electrons with a U may settle in several states, and this is the lowest that a search found in this cell. A run that starts from free atoms' orbitals, with high parallel spins, ends instead in a metal. That lies 18 meV per atom above the lowest state that a search of the orbitals finds, with both on a starting guess that a learned potential had relaxed and DFT hadn't.", "The crystal has moments on Ag, which has no U, and in our tests on such compounds so narrow a gap in r²SCAN+U was typically a seventh of HSE06's."]}}